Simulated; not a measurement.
{"material": "amorphous Zr₆₇Ge₅Te₂₈ oxide", "nominal_atomic_percent": {"Ge": 1.67, "O": 66.67, "Te": 9.33, "Zr": 22.33}, "how_its_cells_were_made": "The learned potential PET-MAD-S 1.6 cooled 6 melts of about 100 atoms (starting temperature 3700 to 4000 K) at 80 to 88 K/ps, with its pressure corrected to DFT's, to 45% of their starting temperature, and then to 300 K in a few ps. VASP, in r²SCAN+rVV10 without spin, then relaxed each glass's atoms and volume at 0 K. Springs kept the hot anions from pairing. So fast a quench leaves more disorder than a real glass has, and the composition may really crystallise or unmix.", "cell": "Number 6 of 6. One cell's values scatter about the glass's.", "atoms_in_the_cell": {"Ge": 2, "O": 66, "Te": 9, "Zr": 22}, "structure": {"method": "A learned potential's quench, last relaxed in r²SCAN+rVV10 by our DFT code.", "cubic_cell_side_angstrom": 11.01, "positions_angstrom": {"Ge": [[2.71, 9.53, 10.2], [5.68, 2.18, 1.33]], "O": [[3.39, 5.69, 1.19], [9.65, 9.06, 6.61], [2.97, 8.04, 4.15], [1.65, 3.15, 3.71], [1.13, 1.45, 9.61], [0.34, 5.13, 9.57], [7.28, 1.08, 8.47], [1.1, 9.76, 9.55], [6.42, 1.62, 10.83], [1.34, 10.26, 6.97], [9.47, 2.12, 10.2], [9.19, 10.27, 2.81], [9.9, 4.35, 0.84], [9.66, 9.24, 9.11], [6.98, 2.64, 2.33], [4.27, 3.14, 0.86], [7.65, 8.63, 1.32], [2.7, 7.97, 10.95], [2.19, 10.06, 2.67], [4.02, 10.46, 4.43], [9.95, 6.64, 7.58], [3.11, 10.89, 0.28], [7.43, 5.45, 6.42], [5.77, 10.22, 0.46], [10.65, 2.02, 5.55], [0.17, 9.49, 4.22], [4.31, 1.54, 9.24], [10.17, 4.71, 5.71], [4.5, 5.78, 6.52], [10.09, 0.54, 8.0], [8.58, 10.46, 10.94], [6.16, 8.42, 5.83], [1.63, 3.07, 0.88], [1.66, 0.8, 5.02], [7.69, 4.47, 4.13], [2.61, 3.82, 9.56], [6.27, 9.72, 3.16], [7.3, 5.96, 1.88], [4.48, 3.64, 3.8], [1.46, 7.14, 8.6], [2.71, 2.4, 7.11], [5.38, 10.43, 7.2], [9.34, 6.81, 10.58], [5.96, 1.41, 4.93], [0.1, 3.11, 8.02], [9.69, 3.07, 3.47], [8.22, 7.71, 4.01], [6.57, 6.93, 10.06], [7.07, 9.41, 8.83], [0.08, 0.4, 0.89], [7.98, 10.67, 5.58], [3.47, 8.46, 6.56], [7.29, 4.08, 0.07], [5.06, 3.31, 6.34], [4.51, 8.08, 2.06], [2.57, 5.69, 3.6], [0.97, 5.95, 0.91], [1.14, 7.7, 6.03], [5.34, 6.33, 3.96], [2.13, 5.03, 6.84], [4.73, 1.08, 2.31], [10.81, 8.36, 1.12], [4.11, 9.63, 9.15], [5.86, 4.17, 8.95], [4.04, 5.9, 9.28], [8.72, 4.38, 8.5]], "Te": [[0.44, 1.75, 3.83], [10.2, 6.45, 1.21], [2.75, 7.24, 2.33], [5.59, 5.38, 10.49], [7.52, 10.56, 1.6], [8.95, 3.41, 5.23], [5.12, 8.49, 7.48], [4.23, 2.15, 5.03], [8.18, 6.11, 7.98]], "Zr": [[3.8, 4.11, 7.86], [5.87, 4.97, 5.17], [5.67, 0.08, 9.48], [0.35, 8.6, 7.78], [8.17, 4.18, 2.0], [0.2, 9.94, 2.16], [2.81, 6.63, 5.63], [6.57, 7.5, 2.9], [2.88, 4.03, 2.28], [1.0, 1.39, 7.17], [2.89, 1.96, 10.52], [2.1, 9.7, 5.07], [10.47, 0.07, 10.05], [9.19, 9.24, 4.67], [4.17, 10.2, 2.19], [0.12, 3.33, 10.34], [8.46, 10.47, 7.6], [5.92, 10.38, 5.14], [8.11, 8.43, 10.33], [2.15, 6.11, 10.14], [0.25, 5.0, 7.49], [7.67, 2.82, 9.53]]}}, "density": {"method": "The volume that VASP's r²SCAN+rVV10 gave after the learned potential's quench.", "known_error": "It was 4% from the measured density (root mean square) in 45 oxide glasses and dense films.", "g_per_cm3": 5.42}, "thermal_conductivity": {"method": "Calculated by the harmonic theory of Allen and Feldman, in r²SCAN+rVV10 without spin, by our plane-wave PAW DFT code. That relaxed the cell's atoms again at its volume, to 0.003 eV/Å, and found its force constants by perturbation theory, at 500 eV and Γ. They were interpolated to 4×4×4 wavevectors, with the long-ranged forces of the Born charges. A mode's diffusivity sums its couplings to the others by the heat flux, and we gave that sum's delta function a Gaussian's standard deviation of 1.1 meV, which is four spacings of the lower half of the modes. The modes have Bose–Einstein statistics, and the structure is frozen at every temperature. Anharmonicity, the long free paths of sound waves, any electrons' heat and a film's interfaces are left out.", "known_error": "It usually reads low, and it failed its check on films. For about 55 bulk oxide glasses at room temperature, it gave a median 0.8 of the measured value, and 0.65 to 1.1 for eight in ten. About a quarter of those were measured as diffusivities, which we multiplied by our own heat capacities. For 19 oxide and nitride films the median was 0.8 too, but that range was 0.5 to 1.6, and it predicted the changes between one laboratory's films no better than assuming none. In–Zn and In–Ga–Zn oxides read 0.45 to 0.75, and no oxide of Hf or Zr could be checked. Other temperatures are nearly unchecked, and the cold values can be much lower still, as Si₃N₄'s was at 100 K.", "at_300_k_w_per_m_k": 0.81, "along_x_y_and_z_at_300_k_w_per_m_k": [0.852, 0.804, 0.775], "by_temperature_w_per_m_k": {"100 K": 0.409, "150 K": 0.567, "200 K": 0.678, "250 K": 0.756, "300 K": 0.81, "400 K": 0.878, "500 K": 0.916, "600 K": 0.939}}, "dielectric_response": {"method": "Perturbation theory in r²SCAN+rVV10 by our DFT code, on a shifted 2×2×2 mesh, with the ions' part from the harmonic modes at Γ. One soft mode can dominate that part in a cell.", "known_error": "These weren't themselves checked against measurements. In 356 oxide cells both constants were a median 2% above those of a method in VASP, whose static constant erred by about 25% against measured oxides. That one was 1.6 to 1.8 times too high for five of nine films with much La or Zr, and only 0.4 to 0.6 of the four highest measured constants, those of Nb₂O₅, SrTa₂O₆, LaLuO₃ and a bismuth borate.", "electronic_dielectric_constant": 4.58, "static_dielectric_constant": 21.0, "mean_born_charges_e": {"Ge": 3.74, "O": -2.46, "Te": 4.24, "Zr": 5.3}}, "run_times": ["r²SCAN+rVV10 relaxation, perturbation theory with a field and Allen–Feldman sums in our DFT code (99 atoms): 569 s on 16 vCPUs (AMD EPYC)."]}